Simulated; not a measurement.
{"formula": "La5Ni2Sn", "space_group": "I4/mcm", "property": "Bader charges", "method": {"name": "r²SCAN, with Bader's analysis of the density", "program": "our DFT code", "known_error": "In our tests on over 100 crystals, our DFT code's and VASP's mean charges of an element differed by 0.01 e in the median, and by about 0.3 e at most, in perchlorates, where our DFT code's match a calculation with all the electrons."}, "notes": ["A Bader charge is not an oxidation state: in a salt it's usually smaller, and in an alloy it also counts how the atoms share the space.", "Our own script averages the atoms' charges, and gives any maximum of the density on a bond between two like atoms of a non-metal or metalloid to those atoms.", "Electrons between the atoms, as in an electride, count as an atom's unless the density has a maximum there.", "The values leave out spin–orbit coupling."], "caution": "The crystal's structure or ground state is in some doubt; see the notes after the results.", "values": {"mean_charges_e": {"La": 0.99, "Ni": -1.52, "Sn": -1.92}, "mean_basin_volumes_Å3": {"La": 27.2, "Ni": 25.1, "Sn": 41.5}}, "structure": {"cell": {"a": 8.12, "c": 13.801}, "sites": [["La", "4c", 0, 0, 0], ["La", "16l", 0.1567, 0.6567, 0.1359], ["Ni", "8h", 0.3745, 0.8745, 0], ["Sn", "4a", 0, 0, 0.25]], "relaxed_in": "r²SCAN", "starting_structure": "a calculated one from the Alexandria database"}, "ground_state": {"method": "r²SCAN", "program": "our DFT code", "energy_above_hull_meV_per_atom": 30, "magnetic_order": "ferromagnetic", "kind_of_order_is_decided_in_this_method": false}, "notes_on_the_results": {"notes": ["The remaining notes are on the crystal's structure and ground state.", "The magnetic order is undecided, since the lowest states are too close to rank with confidence. DFT often gives a metal weak moments that the real one lacks, so this one's may not be real."]}, "run_times": {"this_property": ["Our DFT code, r²SCAN single point with Bader charges (16 atoms, 200 k-points, spin-polarised): 5.3 min on 16 vCPUs (AMD EPYC)."]}}